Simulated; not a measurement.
{"formula": "SrYAgSe3", "space_group": "P2_1/m", "property": "band gap under pressure", "method": {"name": "r²SCAN+rVV10, from cells of slightly less and more volume with the shape and atoms relaxed, at 0 K", "program": "dft", "known_error": "In our tests of r²SCAN on nine mostly stiff crystals without moments, the gap's dE/d ln V was on average 1.0 eV from the measured one and its dE/dP 7 meV per GPa, though a soft crystal's error per GPa can be many times that."}, "notes": ["The remaining notes are on the crystal's structure and ground state.", "r²SCAN+rVV10 puts Cu's and Ag's filled d levels too high, so such a compound's gap is typically 0.6 to 1.1 eV too narrow, and can close."], "values": {"gap_slope_with_pressure_meV_per_GPa": -39.4, "gap_slope_with_log_volume_eV": 1.92, "least_direct_gap_slope_with_log_volume_eV": 1.51, "hydrostatic_bulk_modulus_GPa": 48.7}, "structure": {"cell": {"a": 8.38, "b": 4.149, "c": 9.247, "beta": 104.41}, "sites": [["Ag", "2e", 0.0893, 0.25, 0.0846], ["Sr", "2e", 0.2, 0.25, 0.7439], ["Y", "2e", 0.6769, 0.25, 0.665], ["Se", "2e", 0.0964, 0.25, 0.3712], ["Se", "2e", 0.562, 0.25, 0.3441], ["Se", "2e", 0.7387, 0.25, 0.9837]], "relaxed_in": "r²SCAN+rVV10", "starting_structure": "a calculated one from the Alexandria database"}, "ground_state": {"method": "r²SCAN+rVV10", "program": "dft", "energy_above_hull_meV_per_atom": 0, "band_gap_eV": 1.21, "magnetic_order": "none"}, "notes_on_the_results": {"notes": ["With 2% less and more volume (steps of 0.02 in ln V), and the shape and atoms relaxed, the pressure changes by +1.01 and −0.94 GPa, which is a bulk modulus of 48.7 GPa. Each 1% of volume changes a by 0.53%, b by 0.23% and c by 0.23%, and the angles too.", "The r²SCAN+rVV10 gap changes by −39 meV when squeezed and by +38 meV when stretched, so dE/d ln V is 1.92 eV and dE/dP is −39.4 meV per GPa.", "The least direct gap changes by −30 meV when squeezed and by +30 meV when stretched, so its dE/d ln V is 1.51 eV and its dE/dP is −31.1 meV per GPa."]}, "run_times": {"this_property": ["r²SCAN+rVV10 relaxation in a fixed cell, 9 runs (12 atoms, 140 k-points): from 18 s (3 steps) to 31 s (4 steps) on 16 vCPUs (AMD EPYC), summing to 3.6 min.", "r²SCAN+rVV10 single point with band energies, 3 runs (12 atoms, 36 k-points): from 10 s (bands at 45 k-points) to 11 s (bands at 57 k-points) on 16 vCPUs (AMD EPYC), summing to 32 s.", "Together these used 66 vCPU-minutes."]}}